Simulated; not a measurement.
{"material": "amorphous SiO₂/largely crystalline HfO₂ with an oxide layer of 50% B and 50% Ca, at 10.9×10¹⁴ cations/cm²", "family": "thinner and thicker dipole layers between amorphous silica and largely crystalline hafnia", "design": {"dopant": "B", "codopant": "Ca", "share": 50, "cations": 12}, "added_cations_1e14_per_cm2": {"B": 5.44, "Ca": 5.44}, "method": "Learned potentials made this structure. NEP89 quenched the two films, and PET-MAD relaxed them, and then, with every mass set to 25 u, melted the middle of the stack at 5000 K, held it at 3200 K for 4.5 ps, cooled it to 1400 K in 9 ps and then to 100 K, and relaxed it. r²SCAN at 500 eV (PAW, Γ point, dipole correction) then relaxed it for up to 12 steps, towards 0.12 eV/Å. Atoms tagged 0 stayed where the potentials put them, and those tagged 2 moved as one body. The undoped stacks' and crystalline oxides' values were calculated beforehand in the DFT code, with the same PAW files. A threshold shift is the vacuum step of a blank, which is the same stack with a layer of HfO₂, less this stack's. The blank's layer has as many cations as this one. What HSE06 adds to the blank is taken from a blank with eight. No cell was tested for whether bonds still join the silica to the hafnia.", "check_against_measurements": "At this dose the method failed its check. With La, Al and Y, mean shifts from the blank were 0.37 V off, where predicting no shift gives 0.29, though the three came out in the measured order. From the stack with no layer, which wasn't the check's zero, they were 0.20 V off. The measured values were interpolated or scaled from other doses, and the other elements and quantities are unchecked at this one. No measured shift was compared for B. No measured shift was compared for Ca.", "limits": "There is no silicon channel, gate metal or fixed charge, and the layer was put at the interface by hand. The potentials have no explicit long-range electrostatics. PET-MAD's energies favour large dipoles more than r²SCAN's do, so it probably exaggerates differences between layers. The slab's free faces can set its gap. The melt's height is fixed by an assumed volume for each oxide, which the added thickness mostly repeats.", "note": "This is one small glass. Its step scatters from glass to glass by 0.6 to 1.2 V, depending on the layer, so only the mean of many is a prediction. A state's shares are as the DFT code divides it among the atoms, and another division would give other shares.", "zero_of_the_shifts": "The blank only adds HfO₂ to HfO₂, which should shift nothing, yet its vacuum step lies 0.41 ± 0.05 V from that of the stack with no layer, for an unknown cause. So the zero of these shifts is unsure by about that much, and those from the blank were mostly more negative than the measured ones.", "threshold_shift_of_all_cells_V": {"mean": -0.853, "standard_error": 0.074, "cells": 128, "mean_from_the_stack_with_no_layer": -0.443}, "r2SCAN": {"vacuum_step_hafnia_less_silica_eV": -1.936, "slab_gap_eV": 3.304, "highest_filled_state_shares": {"O": 0.93, "Si": 0.03, "Hf": 0.0, "B": 0.02, "Ca": 0.01}, "lowest_empty_state_shares": {"O": 0.48, "Si": 0.0, "Hf": 0.51, "B": 0.0, "Ca": 0.02}, "threshold_shift_V": 0.052, "largest_force_left_eV_per_angstrom": 0.26, "dopants": {"B": {"effective_coordination_number": 2.97, "oxygen_bond_angstrom": 1.374, "share_of_its_oxygens_on_Si": 0.12, "share_of_its_oxygens_on_Hf": 0.69}, "Ca": {"effective_coordination_number": 5.05, "oxygen_bond_angstrom": 2.407, "share_of_its_oxygens_on_Si": 0.45, "share_of_its_oxygens_on_Hf": 0.58}}, "Si_O_Si_bridges": 42, "oxygens_on_one_Si": 12, "O_O_bonds": 0}, "structure_from_the_learned_potentials": {"cell_angstrom": [10.5, 10.5, 30.0], "elements": "O O O Si O O O Si Si Si O O O O Si O O O O O O O O O O Si Si O O O Si Si O Si O O Si O O O Si Si Si O Si O O Si O O O O O O O O Si O Si O O Si Si O Si O Si Si O Si O O O Hf O O Hf O O Hf O O O Hf O O Hf Hf Hf O O Hf Hf O O O Hf Hf O O O O O O O Hf O Hf Hf Hf O O O O O O O Hf O O Hf O O Hf O Hf O O O Hf Hf O Hf O O O O O O O O Hf Hf O B O O O O B Ca Ca B O O O Ca O O Ca O O O O O O Ca B Ca B B", "tags": "100111011010110110000010100110101110001000001010011100100010110000110111221221111112122221112211212222122111121212221111221121111111212112222121111111111111111111111111111", "positions_angstrom": [[8.054, 9.83, 12.234], [8.244, 7.063, 5.284], [1.873, 1.411, 7.103], [4.372, 4.916, 11.742], [7.499, 4.017, 11.81], [2.319, 6.324, 10.293], [1.326, 9.439, 7.372], [7.272, 5.623, 11.254], [9.723, 2.495, 9.76], [7.905, 9.722, 8.579], [7.367, 8.44, 16.531], [9.821, 8.393, 6.562], [8.275, 6.427, 12.168], [1.462, 2.941, 13.168], [4.308, 3.884, 6.492], [1.786, 0.439, 11.952], [5.847, 3.06, 10.08], [9.495, 9.501, 8.909], [7.973, 9.884, 5.368], [5.726, 4.216, 5.769], [7.394, 2.097, 5.636], [3.8, 10.243, 7.597], [9.983, 1.282, 12.994], [7.485, 3.846, 7.685], [7.499, 5.805, 9.626], [7.238, 3.66, 6.073], [0.405, 1.994, 6.852], [0.421, 2.45, 10.843], [7.396, 8.922, 19.428], [1.698, 5.361, 7.839], [6.029, 5.783, 19.141], [2.68, 9.256, 8.22], [3.6, 4.156, 10.531], [2.742, 9.683, 11.482], [8.595, 1.483, 10.366], [7.784, 0.582, 7.698], [1.443, 4.853, 6.308], [3.001, 4.612, 5.798], [5.018, 3.621, 12.563], [8.394, 4.509, 5.294], [8.338, 4.94, 8.543], [3.43, 1.327, 7.493], [1.965, 6.646, 8.778], [0.536, 7.417, 8.835], [7.634, 0.395, 11.14], [4.382, 4.26, 8.096], [9.272, 4.053, 9.575], [0.031, 8.687, 7.965], [7.431, 8.528, 7.541], [1.949, 8.276, 11.995], [2.56, 9.622, 9.82], [6.563, 1.402, 11.962], [0.649, 3.451, 6.216], [0.347, 5.81, 5.505], [7.034, 9.977, 9.898], [4.195, 2.248, 6.405], [9.213, 5.822, 5.82], [9.158, 5.789, 7.447], [7.028, 6.852, 16.394], [9.852, 1.128, 5.972], [4.172, 9.76, 12.152], [0.888, 1.744, 12.271], [8.248, 0.815, 6.145], [3.086, 7.684, 8.159], [8.273, 8.459, 6.125], [10.147, 2.132, 8.248], [1.978, 6.646, 11.849], [4.397, 3.323, 9.402], [3.798, 1.894, 8.965], [6.25, 2.962, 11.657], [0.61, 6.101, 12.42], [5.639, 5.859, 11.393], [9.207, 1.062, 22.44], [5.283, 9.898, 23.141], [4.899, 9.658, 21.024], [4.009, 2.756, 24.339], [5.482, 6.219, 22.828], [1.423, 9.266, 16.867], [9.538, 7.956, 22.004], [3.57, 4.223, 20.318], [10.14, 4.456, 18.529], [1.273, 6.074, 17.095], [5.175, 2.394, 16.83], [2.903, 7.781, 24.085], [2.316, 6.196, 20.773], [1.115, 4.432, 22.646], [5.376, 2.686, 22.798], [7.837, 1.019, 23.977], [0.445, 6.428, 22.628], [1.952, 0.879, 18.718], [2.355, 9.601, 20.461], [9.067, 4.087, 16.699], [2.663, 4.435, 23.948], [3.464, 9.736, 24.534], [9.0, 3.922, 22.213], [7.262, 7.048, 21.801], [0.044, 2.63, 22.905], [3.692, 0.769, 20.279], [6.082, 8.167, 23.63], [6.931, 6.006, 24.326], [3.869, 4.339, 22.303], [6.397, 4.404, 22.421], [4.931, 2.577, 20.603], [8.797, 9.54, 23.939], [1.208, 8.376, 23.176], [0.994, 6.069, 19.172], [9.74, 10.306, 17.826], [6.157, 9.615, 17.848], [8.872, 4.069, 20.181], [8.058, 7.64, 23.5], [10.362, 2.65, 20.579], [9.205, 2.689, 24.458], [7.536, 2.654, 20.133], [1.532, 2.765, 24.511], [1.633, 6.19, 24.389], [1.187, 0.773, 22.97], [5.627, 0.147, 16.084], [8.584, 7.543, 20.182], [8.561, 3.143, 14.935], [5.989, 6.575, 15.155], [10.294, 9.869, 22.377], [3.936, 7.809, 22.427], [2.271, 7.699, 18.712], [6.127, 2.567, 18.631], [6.22, 0.076, 24.716], [2.564, 7.723, 16.6], [4.575, 8.63, 18.463], [5.27, 0.696, 18.934], [1.01, 7.189, 15.154], [3.727, 8.077, 20.255], [1.035, 2.636, 19.017], [2.19, 4.312, 18.831], [7.969, 4.332, 23.824], [7.598, 5.734, 19.641], [6.5, 0.958, 22.412], [10.09, 5.853, 20.741], [10.164, 7.692, 18.865], [6.73, 2.771, 24.307], [9.361, 6.065, 23.836], [3.886, 0.96, 22.463], [4.088, 6.047, 24.347], [0.944, 9.544, 18.85], [2.762, 1.155, 24.109], [2.477, 2.518, 20.561], [9.488, 0.333, 13.881], [10.007, 9.62, 14.111], [5.163, 4.412, 18.927], [10.035, 9.932, 20.444], [7.507, 3.784, 17.737], [7.819, 1.993, 14.814], [9.734, 4.45, 13.108], [7.894, 0.497, 20.412], [4.643, 6.884, 15.366], [8.399, 0.753, 14.676], [6.118, 6.532, 17.73], [9.802, 2.154, 17.578], [2.55, 4.369, 14.424], [7.68, 0.954, 17.976], [5.07, 6.372, 20.363], [5.751, 9.947, 13.708], [6.437, 2.009, 14.861], [8.412, 6.02, 16.275], [4.241, 8.202, 15.466], [3.253, 5.771, 12.585], [0.269, 4.844, 15.318], [3.673, 5.966, 15.643], [9.775, 8.719, 16.132], [9.064, 0.973, 17.743], [9.731, 8.176, 12.397], [0.759, 6.024, 15.813], [5.706, 1.514, 15.971]]}, "structure_after_r2SCAN": {"cell_angstrom": [10.5, 10.5, 30.0], "elements": "O O O Si O O O Si Si Si O O O O Si O O O O O O O O O O Si Si O O O Si Si O Si O O Si O O O Si Si Si O Si O O Si O O O O O O O O Si O Si O O Si Si O Si O Si Si O Si O O O Hf O O Hf O O Hf O O O Hf O O Hf Hf Hf O O Hf Hf O O O Hf Hf O O O O O O O Hf O Hf Hf Hf O O O O O O O Hf O O Hf O O Hf O Hf O O O Hf Hf O Hf O O O O O O O O Hf Hf O B O O O O B Ca Ca B O O O Ca O O Ca O O O O O O Ca B Ca B B", "tags": "100111011010110110000010100110101110001000001010011100100010110000110111221221111112122221112211212222122111121212221111221121111111212112222121111111111111111111111111111", "positions_angstrom": [[8.02, 9.879, 12.199], [8.244, 7.063, 5.284], [1.873, 1.411, 7.103], [4.295, 4.977, 11.652], [7.445, 4.118, 11.76], [2.433, 6.36, 10.263], [1.326, 9.439, 7.372], [7.201, 5.714, 11.198], [9.763, 2.521, 9.764], [7.905, 9.722, 8.579], [6.845, 8.786, 15.866], [9.821, 8.393, 6.562], [8.169, 6.569, 12.098], [1.749, 2.914, 13.149], [4.308, 3.884, 6.492], [1.724, 0.416, 11.92], [5.82, 3.118, 10.066], [9.495, 9.501, 8.909], [7.973, 9.884, 5.368], [5.726, 4.216, 5.769], [7.394, 2.097, 5.636], [3.8, 10.243, 7.597], [10.037, 1.526, 13.007], [7.485, 3.846, 7.685], [7.476, 5.832, 9.577], [7.238, 3.66, 6.073], [0.405, 1.994, 6.852], [0.46, 2.566, 10.869], [6.974, 9.314, 18.844], [1.698, 5.361, 7.839], [5.546, 6.138, 18.569], [2.68, 9.256, 8.22], [3.524, 4.125, 10.507], [2.707, 9.692, 11.429], [8.654, 1.501, 10.377], [7.784, 0.582, 7.698], [1.443, 4.853, 6.308], [3.001, 4.612, 5.798], [4.966, 3.712, 12.531], [8.394, 4.509, 5.294], [8.338, 4.94, 8.543], [3.43, 1.327, 7.493], [1.965, 6.646, 8.778], [0.536, 7.417, 8.835], [7.621, 0.448, 11.109], [4.382, 4.26, 8.096], [9.277, 4.072, 9.589], [0.031, 8.687, 7.965], [7.431, 8.528, 7.541], [1.962, 8.286, 11.985], [2.475, 9.642, 9.791], [6.568, 1.485, 11.909], [0.649, 3.451, 6.216], [0.347, 5.81, 5.505], [7.019, 10.027, 9.875], [4.195, 2.248, 6.405], [9.213, 5.822, 5.82], [9.158, 5.789, 7.447], [6.608, 7.173, 15.864], [9.852, 1.128, 5.972], [4.177, 9.801, 11.986], [0.993, 1.812, 12.272], [8.248, 0.815, 6.145], [3.086, 7.684, 8.159], [8.273, 8.459, 6.125], [10.147, 2.132, 8.248], [1.963, 6.66, 11.788], [4.369, 3.326, 9.394], [3.798, 1.894, 8.965], [6.223, 3.038, 11.637], [0.514, 6.139, 12.105], [5.556, 5.916, 11.285], [8.778, 1.493, 21.883], [4.855, 10.329, 22.584], [4.48, 10.08, 20.458], [3.581, 3.187, 23.781], [5.054, 6.65, 22.271], [1.026, 9.581, 16.388], [9.07, 8.405, 21.42], [3.246, 4.514, 19.778], [9.701, 4.843, 18.036], [0.776, 6.489, 16.622], [4.594, 2.741, 16.06], [2.474, 8.212, 23.528], [1.576, 6.931, 20.463], [0.686, 4.863, 22.088], [4.948, 3.116, 22.241], [7.408, 1.45, 23.419], [0.016, 6.859, 22.071], [1.53, 1.308, 18.144], [1.937, 10.037, 19.908], [8.73, 4.479, 16.164], [2.234, 4.866, 23.39], [3.035, 10.167, 23.976], [8.544, 4.311, 21.662], [6.786, 7.467, 21.235], [-0.384, 3.061, 22.348], [3.289, 1.144, 19.698], [5.653, 8.598, 23.073], [6.503, 6.437, 23.768], [3.44, 4.77, 21.745], [5.968, 4.835, 21.864], [4.539, 2.956, 20.034], [8.368, 9.971, 23.381], [0.78, 8.807, 22.618], [0.512, 6.514, 18.707], [9.334, 10.696, 17.289], [5.69, 9.957, 17.313], [8.438, 4.463, 19.663], [7.629, 8.071, 22.942], [9.952, 3.07, 20.07], [8.777, 3.12, 23.9], [7.082, 3.067, 19.465], [1.103, 3.196, 23.953], [1.204, 6.621, 23.832], [0.758, 1.204, 22.412], [5.248, 0.469, 15.52], [8.099, 7.89, 19.641], [8.443, 3.364, 14.502], [5.585, 6.741, 14.669], [9.865, 10.3, 21.819], [3.508, 8.24, 21.869], [1.862, 8.025, 18.211], [5.749, 2.947, 17.927], [5.792, 0.507, 24.159], [2.144, 8.039, 16.083], [4.105, 9.027, 17.95], [4.835, 1.107, 18.293], [0.708, 7.44, 14.593], [3.228, 8.474, 19.754], [0.617, 3.063, 18.512], [1.751, 4.795, 18.454], [7.54, 4.763, 23.266], [7.093, 6.065, 19.104], [6.071, 1.388, 21.854], [9.522, 6.255, 20.205], [9.698, 8.119, 18.343], [6.302, 3.202, 23.749], [8.933, 6.496, 23.278], [3.458, 1.39, 21.905], [3.659, 6.478, 23.79], [0.54, 9.98, 18.306], [2.333, 1.586, 23.552], [2.08, 2.874, 20.014], [9.428, 0.55, 13.784], [9.902, 9.832, 14.011], [4.736, 4.752, 18.278], [9.654, 10.433, 19.893], [7.004, 4.162, 16.97], [7.694, 2.219, 14.488], [9.806, 4.404, 12.74], [7.483, 0.916, 19.839], [4.238, 7.05, 14.971], [8.253, 0.971, 14.469], [5.692, 6.981, 17.221], [9.385, 2.552, 17.142], [3.288, 3.968, 14.43], [7.262, 1.343, 17.39], [4.515, 6.668, 19.767], [5.712, 9.742, 13.529], [6.329, 2.355, 14.542], [8.056, 6.469, 15.852], [3.872, 8.379, 14.981], [3.199, 5.778, 12.562], [-0.141, 5.141, 14.9], [3.32, 6.15, 15.397], [9.301, 8.857, 15.88], [8.655, 1.358, 17.204], [9.776, 8.19, 12.435], [0.425, 6.301, 15.291], [5.361, 1.819, 15.382]]}, "run_times": ["melt and quench of 2 cells with the learned potential PET-MAD, 64 runs (171 atoms): 2,069 to 6,524 s each on 4 vCPUs (AMD EPYC, Intel Xeon).", "r²SCAN relaxation, 128 runs (171 atoms): 123 to 849 s each on 16 vCPUs (AMD EPYC, Intel Xeon).", "HSE06 single point, 4 runs (171 atoms): 473 to 707 s each on 16 vCPUs (AMD EPYC)."]}